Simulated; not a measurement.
{"formula": "Ag5InF8", "space_group": "C2/m", "property": "Seebeck coefficient against doping and temperature", "of": {"carriers": "electrons"}, "method": {"name": "Boltzmann equation at a constant relaxation time, on HSE06's bands with spin–orbit coupling, as our own script fitted them to its levels and r²SCAN's", "program": "The DFT code and BoltzTraP2 26.3.1", "known_error": "In our tests on 16 doped crystals with gaps under 1 eV in r²SCAN, it missed 66 measured coefficients by 20 μV/K in the median, and nine in ten by under 70."}, "notes": ["BoltzTraP2 interpolated the bands from 139 k-points that symmetry leaves distinct, and misses further points near the edges by about 1 meV.", "Each mass is that of one parabolic band with as many electrons and the same conductivity or Seebeck coefficient.", "The values without an axis are for grains of all orientations side by side. In so low a symmetry the axes are the conductivity's principal ones, which are found anew at each doping and temperature.", "While one sign of carrier conducts, the coefficient depends on how the relaxation time changes with energy, and not on its length. The second set of values has scattering in proportion to the density of states, which in doped crystals missed measurements by more, nearly always falling short, and sometimes had the wrong sign.", "The highest power factor is sought among the dopings of 10¹⁷ to 10²¹ per cm³ that give the coefficient the carriers' own sign, and leave the Fermi level within 0.5 eV of the gap.", "Doping only moves the Fermi level in the static crystal's bands, which is crude at 10²¹ per cm³. Phonon drag and polarons are left out, and whether the crystal can be so doped or so heated isn't calculated.", "The remaining notes are on the crystal's structure and ground state.", "r²SCAN puts Cu's and Ag's filled d levels too high, so such a compound's gap is typically 1 to 2 eV too narrow, and can close."], "caution": "Some of these results are doubtful; see the notes after them.", "values": {"net_doping_per_cm3": [1e+18, 1e+19, 1e+20, 1e+21], "seebeck_coefficient_microvolt_per_K": {"300 K": [-402, -211, -68, null], "600 K": [-492, -296, -123, null], "900 K": [-545, -348, -164, null]}, "seebeck_coefficient_with_scattering_by_density_of_states_microvolt_per_K": {"300 K": [-354, -169, -46, null], "600 K": [-445, -251, -89, null], "900 K": [-497, -301, -124, null]}, "seebeck_coefficient_by_axis_microvolt_per_K": {"best conducting": {"300 K": [-401, -210, -68, null], "600 K": [-491, -296, -122, null], "900 K": [-544, -347, -163, null]}, "second": {"300 K": [-402, -211, -68, null], "600 K": [-492, -296, -123, null], "900 K": [-545, -348, -164, null]}, "third": {"300 K": [-402, -211, -68, null], "600 K": [-492, -297, -123, null], "900 K": [-546, -349, -165, null]}}, "conductivity_over_relaxation_time_1e18_per_ohm_m_s": {"300 K": [0.057, 0.57, 5.5, null], "600 K": [0.056, 0.56, 5.5, null], "900 K": [0.055, 0.55, 5.4, null]}, "conductivity_over_relaxation_time_by_axis_1e18_per_ohm_m_s": {"best conducting": {"300 K": [0.061, 0.61, 5.9, null], "600 K": [0.06, 0.6, 5.9, null], "900 K": [0.059, 0.59, 5.8, null]}, "second": {"300 K": [0.059, 0.59, 5.8, null], "600 K": [0.058, 0.58, 5.7, null], "900 K": [0.057, 0.57, 5.7, null]}, "third": {"300 K": [0.05, 0.5, 4.9, null], "600 K": [0.05, 0.5, 4.9, null], "900 K": [0.049, 0.49, 4.8, null]}}, "fermi_level_above_the_conduction_band_bottom_eV": {"300 K": [-0.05, 0.01, 0.15, null], "600 K": [-0.17, -0.04, 0.14, null], "900 K": [-0.3, -0.11, 0.12, null]}, "conductivity_mass_in_electron_masses": {"300 K": [0.49, 0.5, 0.51, null], "600 K": [0.5, 0.5, 0.51, null], "900 K": [0.51, 0.51, 0.52, null]}, "seebeck_mass_in_electron_masses": {"300 K": [0.49, 0.49, 0.5, null], "600 K": [0.49, 0.49, 0.5, null], "900 K": [0.5, 0.5, 0.5, null]}, "highest_power_factor_over_relaxation_time_1e10_W_per_m_K2_s": {"300 K": 2.9, "600 K": 8.3, "900 K": 15}, "doping_at_that_power_factor_per_cm3": {"300 K": 3e+19, "600 K": 9e+19, "900 K": 2e+20}, "seebeck_coefficient_at_that_power_factor_microvolt_per_K": {"300 K": -133, "600 K": -130, "900 K": -135}, "gap_of_these_bands_eV": 2.23}, "structure": {"cell": {"a": 9.664, "b": 7.501, "c": 7.235, "beta": 123.35}, "sites": [["Ag", "2a", 0, 0, 0], ["Ag", "4e", 0.25, 0.25, 0], ["Ag", "4i", 0.3977, 0, 0.5967], ["In", "2c", 0, 0, 0.5], ["F", "4i", 0.2465, 0, 0.7699], ["F", "4i", 0.2899, 0, 0.2132], ["F", "8j", 0.0499, 0.1884, 0.332]], "relaxed_in": "r²SCAN", "starting_structure": "a calculated one from the Alexandria database"}, "ground_state": {"method": "r²SCAN", "program": "dft", "energy_above_hull_meV_per_atom": 42, "magnetic_order": "none"}, "notes_on_the_results": {"notes": ["The bands are r²SCAN's, corrected by a fit to HSE06's own levels at 38 k-points. Near the edges the fit misses a point that is left out of it by about 4 meV, on average.", "The bands have a gap of 2.23 eV, against a gap of 0.82 eV in r²SCAN with spin–orbit coupling.", "Within 0.3 eV of their bottom, the conduction bands have minima at Γ (one valley).", "A null Seebeck coefficient at one doping is where the Fermi level would lie over 0.5 eV beyond the gap, which wasn't calculated.", "The remaining notes are on the crystal's structure and ground state.", "Another structure of this formula, one built by analogy with a form of ErAg₅F₈, in space group I-4, lies 28 meV per atom below the crystal."]}, "run_times": {"this_property": ["r²SCAN+SOC single point with band energies, 4 runs (14 atoms, 80 k-points): from 12 s (bands at 42 k-points) to 35 s (bands at 66 k-points) on 16 vCPUs, summing to 1.7 min.", "Gaussian-process model of a hybrid's correction to the bands, 3 runs: 1 to 2 s each on 4 vCPUs (AMD EPYC), summing to 4 s.", "HSE06+SOC single point with band energies, 3 runs (14 atoms, 18 k-points, light settings): from 1.8 min (bands at 9 k-points) to 2.2 min (bands at 12 k-points) on 16 vCPUs (Intel Xeon), summing to 5.8 min.", "BoltzTraP2, band interpolation and Boltzmann transport (14 atoms, 13 bands, 139 irreducible k-points): 8 s on 4 vCPUs (AMD EPYC).", "BoltzTraP2, band interpolation and search for valleys (14 atoms, 13 bands, 139 irreducible k-points): 2 s on 4 vCPUs (AMD EPYC).", "Together these used 2.0 vCPU-hours."]}}